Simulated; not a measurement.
{"formula": "Li2AgPaCl8", "space_group": "P-1", "property": "orbital make-up of the electronic states", "method": {"name": "r²SCAN+rVV10, with Löwdin's projections of the states", "program": "our DFT code", "known_error": "In our tests on 61 crystals, our DFT code and VASP agreed within 0.05 eV on a centre and 1 point on a share nine times in ten, but another choice of orbitals often changes a share by 10 to 60% of itself, and typically moves a centre by 0.1 eV, or by 0.3 for an early metal's d and 0.7 for a metal's p."}, "notes": ["Our DFT code projects the states on free atoms' orbitals, made orthogonal by Löwdin's method, and our own script averages over energy, so counts and shares are approximate.", "A shell's centre is the mean energy of the middle 80% of its filled states, over all its element's atoms, and its marks are the means around their 10% and 90% points. Its count includes its share of the bonds, so a formally empty shell has one too.", "Energies are from the valence-band top, and states are counted down to −12 eV, or −17 for Pa 6d and Cl 3p. A shell may have gaps between its marks, so its centre is a mean and needn't be a level. Weight in a distant band can pull a mark far out, and the centre too.", "In reality the 5f states of Pa are much changed by spin–orbit coupling and by correlation, which are left out, so their figures are only a rough guide.", "The shares of the highest filled and the lowest empty state are means over any states that are degenerate with them. Those within 0.3 eV can differ, since a flatter band nearby can outweigh that state.", "The rest of the states lies in shells that aren't named, such as most elements' outer s, or in no orbital, as between the atoms. Most metals' empty p shells aren't projected on, so their neighbours' counts and shares take in part of that weight.", "The d shell of Pa is wide enough to take in part of the neighbours' states, so its weight in the filled states can be too high.", "The remaining notes are on the crystal's structure and ground state.", "Few compounds of Pa have been made, so a missing competing phase is likelier than usual.", "Where empty 5f levels set the gap, that in r²SCAN+rVV10 can be far narrower than a hybrid functional's, and we haven't tested it against measurement.", "With spin–orbit coupling a gap in r²SCAN+rVV10 is usually too narrow, so it needn't be nearer the real one than the gap without."], "caution": "The crystal's structure or ground state is in some doubt; see the notes after the results.", "structure": {"cell": {"a": 6.274, "b": 6.514, "c": 8.34, "alpha": 72.02, "beta": 89.04, "gamma": 73.55}, "sites": [["Li", "2i", 0.436, 0.3628, 0.1606], ["Ag", "1a", 0, 0, 0], ["Pa", "1b", 0, 0, 0.5], ["Cl", "2i", 0.1061, 0.2303, 0.6617], ["Cl", "2i", 0.0897, 0.2622, 0.2186], ["Cl", "2i", 0.3875, 0.7478, 0.0582], ["Cl", "2i", 0.401, 0.7442, 0.5513]], "relaxed_in": "r²SCAN+rVV10", "starting_structure": "a calculated one from the Alexandria database"}, "values": {"filled_shells": {"Ag 4d": {"electrons_per_atom": 9.9, "centre_eV": -1.78, "lower_mark_eV": -3.4, "upper_mark_eV": -0.5}, "Pa 6d": {"electrons_per_atom": 2.5, "centre_eV": null, "lower_mark_eV": null, "upper_mark_eV": -3.2}, "Pa 5f": {"electrons_per_atom": 1.6, "centre_eV": -2.81, "lower_mark_eV": -3.5, "upper_mark_eV": -1.8}, "Cl 3p": {"electrons_per_atom": 5.4, "centre_eV": -2.87, "lower_mark_eV": -4.2, "upper_mark_eV": -1.5}}, "shares_within_0.3_eV_of_the_valence_band_top_percent": {"Ag 4d": 50, "Cl 3p": 38, "Pa 5f": 2, "Pa 6d": 2, "the rest": 8}, "shares_within_0.3_eV_of_the_conduction_band_bottom_percent": {"Pa 5f": 95, "Cl 3p": 4, "the rest": 1}, "shares_of_the_highest_filled_state_percent": {"Ag 4d": 49, "Cl 3p": 42, "Pa 5f": 3, "the rest": 6}, "shares_of_the_lowest_empty_state_percent": {"Pa 5f": 100}}, "ground_state": {"method": "r²SCAN+rVV10", "program": "our DFT code", "energy_above_hull_meV_per_atom": 51, "magnetic_order": "none"}, "notes_on_the_results": {"notes": ["Part of Pa 6d lies far down, among the s bands, which pull its lower mark down to −15.5 eV, and can pull its centre too, which comes out at −6.23 eV, so neither is given as a value.", "The remaining notes are on the crystal's structure and ground state.", "The crystal's relaxation moved far from the starting structure."]}, "run_times": {"this_property": ["Our DFT code, r²SCAN+rVV10 single point with density of states (12 atoms, 100 k-points, 700-point k-mesh for the density of states): 36 s on 16 vCPUs (AMD EPYC)."]}}